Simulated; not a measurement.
{"formula": "Sc4NbZn5", "space_group": "P4/mmm", "property": "optical response and colour of a metal", "method": {"name": "r²SCAN", "program": "dft", "known_error": "In our tests on 21 metals, its reflectance near 633 nm missed the measured one by 4 percentage points in the median, but by 19 to 28 in copper, TiN and AuAl₂, and in an earlier test by 38 in VN."}, "notes": ["The spectrum is that of independent particles, without local fields or spin–orbit coupling. The free electrons' damping isn't calculated, but taken as 0.1 eV. The transitions between bands are smeared by 0.1 eV, and their lifetimes, which would smooth peaks and dips, are left out.", "A reflectance is a flat surface's at normal incidence, and the colour is that of its mirror reflection in daylight. They and ε are means over polarisations. The film is free-standing and has that mean ε, and the sunlight is AM1.5G. The sphere is far smaller than the wavelength, and a value for a range is a mean over photon energy.", "The lowest plasmon is taken as the first energy at which ε₁ rises through zero with an ε₂ under 2, or under 5 if that zero is sharp. The strongest peak of energy loss can lie far higher. Over 8 eV ε₁ often grazes zero, so the plasmon can be many eV wide, and another zero could have counted. Its energy hasn't been tested against measurement."], "values": {"unscreened_plasma_energy_of_free_electrons_eV": 3.45, "least_unscreened_plasma_energy_over_polarisations_eV": 3.23, "polarisation_of_plasmon_and_onset": "none, as they are those of the mean ε", "lowest_plasmon_eV": 14.06, "interband_onset_eV": null, "reflectance_percent": {"450 nm": 49, "550 nm": 49, "633 nm": 52, "650 nm": 52}, "permittivity_at_633_nm": {"ε1": 1.1, "ε2": 19}, "interband_ε2": {"0.5 eV": 30, "0.75 eV": 16, "1 eV": 15, "1.25 eV": 21, "1.5 eV": 22, "2 eV": 18, "3 eV": 14, "5 eV": 6.8}, "colour_CIELAB": {"L*": 76, "a*": 1, "b*": 1, "C*": 1}, "sunlight_absorbed_by_an_opaque_piece_percent": 47, "daylight_through_a_10_nm_film_percent": 26, "width_of_hyperbolic_range_eV": 0.0, "absorption_of_a_small_sphere_in_water_um2_per_um3": {"400 to 700 nm": 16, "700 to 1350 nm": 5.8}, "mean_interband_ε2_from_800_to_2500_nm": 19}, "structure": {"cell": {"a": 3.291, "c": 16.454}, "sites": [["Sc", "2g", 0, 0, 0.1932], ["Sc", "2g", 0, 0, 0.3974], ["Nb", "1a", 0, 0, 0], ["Zn", "1d", 0.5, 0.5, 0.5], ["Zn", "2h", 0.5, 0.5, 0.0939], ["Zn", "2h", 0.5, 0.5, 0.2939]], "relaxed_in": "r²SCAN", "starting_structure": "a calculated one from the Alexandria database"}, "ground_state": {"method": "r²SCAN", "program": "dft", "energy_above_hull_meV_per_atom": 56, "magnetic_order": "none"}, "notes_on_the_results": {"notes": ["The free electrons' plasma energy is 3.45 eV (3.6 across c and 3.2 along c). The mean ε₁ first rises through zero at 0.94 eV, but with an ε₂ of 17 that is too damped to count as a plasmon. The lowest zero that is sharp, or has little loss, is the plasmon at 14.06 eV. By axis, the lowest plasmons are: none under 8 eV (a zero at 0.95 eV is too damped) across c and 5.43 eV (a zero at 0.93 eV is too damped) along c.", "Up to 8 eV, the mean ε₂ of the transitions between bands has local peaks of 22 at 1.5 eV and 10 at 6.5 eV. It is already over 1 at 0.3 eV, the lowest energy that is looked at, so no onset is given. A clear window, in which it stays under 1 just above the plasmon, is looked for only where the plasmon lies under 5 eV.", "At 633 nm, depending on the polarisation, it reflects 50% across c and 55% along c, a contrast of 5 points.", "The absorption of a small sphere of it in water has no strong, clear peak between 0.5 and 5 eV, but rises to 67 μm² per μm³ by 5 eV. The sphere's plasmon needs ε₁ near −3.5 and a small ε₂.", "From 6.23 eV to 6.45 eV, ε₁ is negative for one polarisation and positive for another, and that is the widest of several such stretches. But to count as hyperbolic it has to be larger in size than ε₂ in both, and no such range is 0.05 eV wide. Within that stretch it comes nearest at 6.31 eV, where ε is −1.0 + 9.9i across c and 1.1 + 10i along c."]}, "run_times": {"this_property": ["r²SCAN single point with independent-particle optics (10 atoms, 507 k-points, 139 bands, k·p interpolation between the k-points): 91 s on 4 vCPUs (AMD EPYC)."]}}